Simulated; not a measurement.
{"formula": "YPt5Sn2", "space_group": "Immm", "property": "Mössbauer parameters", "of": {"nucleus": "119Sn"}, "method": {"name": "r²SCAN", "program": "dft", "known_error": "In our tests its isomer shifts missed 27 measured ones by 0.12 mm/s on average, and its splittings were typically a quarter off, and too large for tin(II)."}, "notes": ["The parameters are for atoms at rest. Velocities are for the γ ray of 23.87 keV. The splitting has the sign of eQVzz, for the excited level's tabulated quadrupole moment Q of −132 mb (Stone, IAEA, INDC(NDS)-0833, 2021).", "The isomer shift is against CaSnO₃ or SnO₂, from the density at the nucleus by a straight line that is fitted to the measured shifts of 27 sites. How well it ranks similar crystals hasn't been tested.", "Spin–orbit coupling is left out, which can move the gradients at and beside Pt and Sn. In our tests it moved some heavy elements' by next to nothing, and Bi's in Bi₂Se₃ by over half."], "caution": "The crystal's structure or ground state is in some doubt; see the notes after the results.", "structure": {"cell": {"a": 4.204, "b": 5.647, "c": 12.86}, "sites": [["Y", "2a", 0, 0, 0], ["Pt", "2d", 0.5, 0, 0.5], ["Pt", "8l", 0, 0.2426, 0.3854], ["Sn", "4j", 0.5, 0, 0.2861]], "relaxed_in": "r²SCAN", "starting_structure": "a guess, made by putting other elements into a known structure and scaling its cell"}, "values": {"sites": {"Sn": {"isomer_shift_mm_per_s": 1.57, "quadrupole_splitting_mm_per_s": 1.56, "Vzz_1e21_V_per_m2": -18.8, "asymmetry": 0.02, "Vzz_axis": "along c (towards a neighbouring Pt)"}}}, "ground_state": {"method": "r²SCAN", "program": "dft", "energy_above_hull_meV_per_atom": 73, "magnetic_order": "none"}, "notes_on_the_results": {"notes": ["By Löwdin's projections, Sn's valence shell holds 1.44 s and 2.60 p electrons, of which the p orbital along the axis of Vzz holds 1.01 electrons, and the two across it 0.79 each on average. These counts move charge from anions to cations, so they compare only between sites with like neighbours, and to about 0.03 electron. In our tests such counts followed large changes of a gradient, but not always those of about 10%. In a few test crystals an s electron was worth about +3.6 mm/s of shift, and a p electron −0.4.", "The remaining notes are on the crystal's structure and ground state.", "The crystal's relaxation moved far from the starting structure."]}, "run_times": {"this_property": ["r²SCAN single point with electric field gradients, 2 runs (8 atoms): 22 s (2,560 k-points) and 23 s (1,296 k-points) on 16 vCPUs.", "r²SCAN single point (8 atoms, 576 k-points): 28 s on 4 vCPUs (AMD EPYC).", "Together these used 14 vCPU-minutes."]}}